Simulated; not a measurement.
{"formula": "ErCl3", "space_group": "C2/m", "property": "relaxed structure and ground state", "method": {"name": "r²SCAN+rVV10", "program": "our DFT code", "in_general": "The crystal is relaxed with density functional theory in our DFT code, a plane-wave PAW code, using r²SCAN+rVV10, with spin. That is r²SCAN, a meta-GGA functional, with the nonlocal rVV10 term for dispersion forces. DFT starts from a learned potential's guess (PET-MAD or PET-OMat) where that lies near the starting structure, and from the starting structure too where the guess goes far. A few collinear magnetic orders are tried wherever a moment survives, and the relaxation keeps the starting symmetry unless such an order lowers it. All this is at 0 K, for perfectly ordered crystals, without zero-point energy, spin–orbit coupling or a Hubbard U.", "caveats": ["Holding 4f in the core leaves false steps in formation energy. Beyond La's own error against measurement, our sesquioxides in plain r²SCAN are bound too weakly by 0.4 eV for each Pr, 0.25 for Nd and 0.1 for Sm, and too strongly by up to 0.1 for Tb to Er and 0.2 for Tm.", "The steps are smaller in alloys. The energy above competing phases mostly cancels these steps. A frozen 4f shell overstates the lanthanides' contraction. In our r²SCAN tests against measured cells, insulators' volumes were typically 2% too large with Pr or Nd and 1 to 2% too small with Dy to Tm, against 0.5% too large with Y, La or Lu.", "Our PAW files hold the 4f electrons of Er in the core, as those of a trivalent ion, so its 4f moments and levels are left out unless a method treats that shell by name."]}, "notes": ["Er is calculated as trivalent, with its 4f electrons held in the core, so their moment and levels are left out. Its PAW file is pslibrary's, regenerated by Quantum ESPRESSO 7.5's atomic code with an added f projector that was set by agreement with VASP.", "Holding 4f in the core leaves false steps in formation energy. Beyond La's own error against measurement, our sesquioxides in plain r²SCAN are bound too weakly by 0.4 eV for each Pr, 0.25 for Nd and 0.1 for Sm, and too strongly by up to 0.1 for Tb to Er and 0.2 for Tm. Gd's and Lu's, with 4f in the valence, are 0.15 and 0.2 too weak on that scale. The steps are smaller in alloys. The energy above competing phases mostly cancels these steps. A frozen 4f shell overstates the lanthanides' contraction. In our r²SCAN tests against measured cells, insulators' volumes were typically 2% too large with Pr or Nd and 1 to 2% too small with Dy to Tm, against 0.5% too large with Y, La or Lu."], "structure": {"cell": {"a": 6.743, "b": 11.64, "c": 6.32, "beta": 110.66}, "sites": [["Er", "4g", 0, 0.1663, 0], ["Cl", "4i", 0.2205, 0, 0.2508], ["Cl", "8j", 0.2414, 0.1779, 0.7561]], "relaxed_in": "r²SCAN+rVV10", "starting_structure": "a measured one from the Crystallography Open Database", "before_relaxation": {"space_group": "C2/m", "cell": {"a": 6.804, "b": 11.746, "c": 6.319, "beta": 110.85}, "sites": [["Er", "4g", 0, 0.1662, 0], ["Cl", "4i", 0.2199, 0, 0.2475], ["Cl", "8j", 0.2411, 0.1776, 0.7537]]}}, "values": {"volume_Å3_per_atom": 29.01, "density_g_per_cm3": 3.92, "band_gap_eV": 5.18, "least_direct_gap_eV": 5.27, "magnetic_order_without_4f_moments": "none"}, "measured": ["Measured at an unlisted temperature: a = 6.804 Å, b = 11.746 Å, c = 6.319 Å and β = 110.85° (European Physical Journal B, 2000; COD 6000034). The relaxed volume is 1.6% smaller. In the measured cell, the relaxed fractional coordinates put every atom within 0.02 Å of its measured place."], "notes_on_the_results": {"notes": ["Relaxed ErCl₃: space group C2/m, 8 atoms in the primitive cell, 29.01 Å³ per atom, 3.92 g/cm³", "Neighbours: Er has 6 Cl at 2.61 Å [ErCl₆ octahedron, angles 84 to 93°]. Cl1 has 2 Er at 2.61 Å (96° apart). Cl2 has 2 Er at 2.61 Å (96° apart). The shortest Er–Er distance is 3.87 Å.", "The strongest bonds, judged by their lengths, form layers, and the shortest contact between those is Cl–Cl at 3.68 Å.", "DFT ends in this structure both from the starting structure and from a learned potential's guess.", "Formation energy: −2.686 eV per atom, from hcp Er (space group P6_3/mmc; taken without spin, though weak 5d moments would lower it by about 20 meV per atom) and Cl₂ molecules.", "Magnetism: no moments survive from a start with parallel spins. Er's 4f moment is left out, since its 4f electrons are held in the core.", "Band gap (r²SCAN+rVV10): 5.18 eV, indirect, from Γ to the zone-boundary point k = (0, 1, 0). The least direct gap is 5.27 eV, at the zone-boundary point k = (0, 1, 0). Here k is in the reciprocal axes of the conventional cell."]}, "run_times": {"this_calculation": ["Our DFT code, r²SCAN+rVV10 single point, 2 runs (8 atoms, spin-polarised): 11 s (32 k-points) and 11 s (36 k-points) on 4 vCPUs (AMD EPYC).", "Our DFT code, r²SCAN+rVV10 relaxation, 4 runs (8 atoms): from 7 s (36 k-points, 2 steps) to 15 s (32 k-points, 8 steps) on 4 vCPUs (AMD EPYC), summing to 41 s.", "Our DFT code, r²SCAN+rVV10 relaxation (8 atoms, 180 k-points, 2 steps): 8 s on 16 vCPUs (AMD EPYC).", "Our DFT code, r²SCAN+rVV10 single point with band energies (8 atoms, 36 k-points, bands at 97 k-points): 5 s on 16 vCPUs (AMD EPYC).", "Our DFT code, r²SCAN+rVV10 single point with band energies (8 atoms, 36 k-points, bands at 11 k-points): 7 s on 4 vCPUs (AMD EPYC).", "Together these used 8.1 vCPU-minutes."]}}